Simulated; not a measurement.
{"formula": "Ca5InGa2", "space_group": "I4/mcm", "property": "orbital make-up of the electronic states", "method": {"name": "r²SCAN, with Löwdin's projections of the states", "program": "our DFT code", "known_error": "In our tests on 61 crystals, our DFT code and VASP agreed within 0.05 eV on a centre and 1 point on a share nine times in ten, but another choice of orbitals often changes a share by 10 to 60% of itself, and typically moves a centre by 0.1 eV, or by 0.3 for an early metal's d and 0.7 for a metal's p."}, "notes": ["Our DFT code projects the states on free atoms' orbitals, made orthogonal by Löwdin's method, and our own script averages over energy, so counts and shares are approximate.", "A shell's centre is the mean energy of the middle 80% of its filled states, over all its element's atoms, and its marks are the means around their 10% and 90% points. Its count includes its share of the bonds, so a formally empty shell has one too.", "Energies are from the Fermi level, and states are counted down to −17 eV. A shell may have gaps between its marks, so its centre is a mean and needn't be a level. Weight in a distant band can pull a mark far out, and the centre too.", "Densities of states are of both spins, and are converged to about 5%, except beside narrow peaks and in dips. Those at the Fermi level are averaged over about 0.1 eV, so beside a steep edge they take in its tail.", "The rest of the states lies in shells that aren't named, such as most elements' outer s, or in no orbital, as between the atoms. Most metals' empty p shells aren't projected on, so their neighbours' counts and shares take in part of that weight.", "The empty d shell of Ca is projected on for the shares, and not for the counts.", "The d shell of Ca is wide enough to take in part of the neighbours' states, so its weight at the Fermi level can be too high.", "These states are calculated without spin–orbit coupling, which would split In 5p."], "structure": {"cell": {"a": 8.052, "c": 14.996}, "sites": [["Ca", "4c", 0, 0, 0], ["Ca", "16l", 0.1792, 0.6792, 0.1399], ["In", "4a", 0, 0, 0.25], ["Ga", "8h", 0.3919, 0.8919, 0]], "relaxed_in": "r²SCAN", "starting_structure": "a calculated one from the Alexandria database"}, "values": {"filled_shells": {"In 5s": {"electrons_per_atom": 1.6, "centre_eV": -5.21, "lower_mark_eV": -5.5, "upper_mark_eV": -3.1}, "In 5p": {"electrons_per_atom": 3.7, "centre_eV": -0.95, "lower_mark_eV": -2.3, "upper_mark_eV": -0.3}, "Ga 4s": {"electrons_per_atom": 1.5, "centre_eV": -5.93, "lower_mark_eV": -7.4, "upper_mark_eV": -3.0}, "Ga 4p": {"electrons_per_atom": 3.2, "centre_eV": -1.38, "lower_mark_eV": -3.9, "upper_mark_eV": -0.3}}, "states_at_the_fermi_level_per_eV_per_atom": 0.55, "mean_states_per_eV_per_atom_in_ranges_from_the_fermi_level": {"−1.5 to 0 eV": 0.71, "−0.3 to 0 eV": 0.62, "0 to 0.3 eV": 0.63, "0 to 1.5 eV": 0.56}, "shares_at_the_fermi_level_percent": {"Ca 3d": 42, "Ga 4p": 37, "In 5p": 10, "the rest": 10}, "states_at_the_fermi_level_per_eV_per_atom_of_its_element": {"Ca 3d": 0.37, "In 5s": 0.006, "In 5p": 0.46, "Ga 4s": 0.007, "Ga 4p": 0.81}}, "ground_state": {"method": "r²SCAN", "program": "our DFT code", "energy_above_hull_meV_per_atom": 0, "magnetic_order": "none"}, "notes_on_the_results": {"notes": ["Within 1.5 eV of the Fermi level the density of states, per eV and atom and averaged over about 0.1 eV, is highest (1.22) at −0.35 eV. It stays above half of that from −0.88 to −0.18 eV. Within 1.5 eV of the Fermi level it is lowest (0.28) at +1.15 eV."]}, "run_times": {"this_property": ["Our DFT code, r²SCAN single point with density of states, 2 runs (16 atoms, 5×5×5 k-mesh, 10×10×10 k-mesh for the density of states): 41 to 43 s each on 16 vCPUs (AMD EPYC).", "Of these, the runs added for the analysis of the shells (methods run: r²SCAN) used 11 vCPU-minutes.", "Of these, the runs added for the analysis of the Fermi level (methods run: r²SCAN) used 11 vCPU-minutes.", "A calculation may also rest on runs that weren't added for it."]}}